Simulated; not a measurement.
{"material": "amorphous SiO₂/largely crystalline HfO₂ with an oxide layer of Hg, at 3.6×10¹⁴ cations/cm²", "family": "thinner and thicker dipole layers between amorphous silica and largely crystalline hafnia", "design": {"dopant": "Hg", "codopant": null, "share": 50, "cations": 4}, "added_cations_1e14_per_cm2": {"Hg": 3.63}, "method": "Learned potentials made this structure. NEP89 quenched the two films, and PET-MAD relaxed them, and then, with every mass set to 25 u, melted the middle of the stack at 5000 K, held it at 3200 K for 4.5 ps, cooled it to 1400 K in 9 ps and then to 100 K, and relaxed it. r²SCAN at 500 eV (PAW, Γ point, dipole correction) then relaxed it for up to 12 steps, towards 0.12 eV/Å. Atoms tagged 0 stayed where the potentials put them, and those tagged 2 moved as one body. The undoped stacks' and crystalline oxides' values were calculated beforehand in the DFT code, with the same PAW files. A threshold shift is the vacuum step of a blank, which is the same stack with a layer of HfO₂, less this stack's. The blank's layer has as many cations as this one. What HSE06 adds to the blank is taken from a blank with eight. No cell was tested for whether bonds still join the silica to the hafnia.", "check_against_measurements": "At this dose the method failed its check. With La, Al and Y, mean shifts from the blank were 0.165 V off, where predicting no shift gives 0.166, though the three came out in the measured order. From the stack with no layer, which wasn't the check's zero, they were 0.05 V off. The measured values were interpolated or scaled from other doses, and the other elements and quantities are unchecked at this one. No measured shift was compared for Hg.", "limits": "There is no silicon channel, gate metal or fixed charge, and the layer was put at the interface by hand. The potentials have no explicit long-range electrostatics. PET-MAD's energies favour large dipoles more than r²SCAN's do, so it probably exaggerates differences between layers. The slab's free faces can set its gap. The melt's height is fixed by an assumed volume for each oxide, which the added thickness mostly repeats.", "note": "This is one small glass. Its step scatters from glass to glass by 0.6 to 1.2 V, depending on the layer, so only the mean of many is a prediction. A state's shares are as the DFT code divides it among the atoms, and another division would give other shares.", "zero_of_the_shifts": "The blank only adds HfO₂ to HfO₂, which should shift nothing, yet its vacuum step lies 0.21 ± 0.05 V from that of the stack with no layer, for an unknown cause. So the zero of these shifts is unsure by about that much, and those from the blank were mostly more negative than the measured ones.", "threshold_shift_of_all_cells_V": {"mean": -0.625, "standard_error": 0.087, "cells": 96, "mean_from_the_stack_with_no_layer": -0.365}, "r2SCAN": {"vacuum_step_hafnia_less_silica_eV": -0.103, "slab_gap_eV": 1.328, "highest_filled_state_shares": {"O": 0.95, "Si": 0.0, "Hf": 0.04, "Hg": 0.0}, "lowest_empty_state_shares": {"O": 0.45, "Si": 0.03, "Hf": 0.02, "Hg": 0.5}, "threshold_shift_V": -1.564, "largest_force_left_eV_per_angstrom": 0.792, "dopants": {"Hg": {"effective_coordination_number": 2.85, "oxygen_bond_angstrom": 2.184, "share_of_its_oxygens_on_Si": 0.4, "share_of_its_oxygens_on_Hf": 0.7}}, "Si_O_Si_bridges": 45, "oxygens_on_one_Si": 6, "O_O_bonds": 0}, "structure_from_the_learned_potentials": {"cell_angstrom": [10.5, 10.5, 28.0], "elements": "O O O Si O O Si O O Si Si Si O O Si Si O Si O Si O Si Si Si O O Si O Si O O O Si Si O O Si O O Si O O Si O O O O O O O O O O Si O Si Si O O Si O O O O O O O O Si O O O O O O O Hf Hf Hf Hf Hf Hf O Hf O Hf O O O O Hf O Hf O O O Hf O O Hf O O O O O O Hf Hf O O O O Hf Hf O O O O O O O O O O Hf O O O O O Hf Hf Hf Hf O Hf O Hf O O O O O Hf Hg Hg O Hg O O Hg O", "tags": "10010000100000111011110111110010001010000100001011110011000110000111010121122221211111121222112222112211111121212121211121222121221122221212122111111111", "positions_angstrom": [[0.564, 0.352, 13.058], [1.394, 6.51, 7.559], [8.62, 4.161, 5.301], [0.567, 7.031, 11.2], [8.257, 10.079, 8.841], [5.277, 7.773, 5.773], [3.845, 8.242, 6.341], [9.301, 0.424, 6.74], [5.156, 8.588, 10.055], [4.896, 7.31, 9.052], [1.675, 0.043, 8.927], [8.517, 4.153, 8.429], [9.757, 8.275, 7.473], [2.667, 0.768, 7.89], [8.172, 9.858, 10.405], [7.157, 3.382, 10.852], [5.793, 3.666, 11.788], [6.628, 7.547, 6.627], [4.472, 6.187, 10.114], [3.474, 1.024, 11.141], [4.056, 1.974, 9.978], [7.772, 8.043, 12.47], [4.367, 3.67, 6.344], [5.588, 9.419, 11.355], [9.482, 10.493, 11.11], [10.389, 5.93, 12.177], [9.38, 5.824, 13.494], [0.515, 8.468, 11.944], [2.022, 5.938, 6.176], [6.277, 7.185, 8.194], [8.129, 8.277, 10.87], [3.202, 4.806, 6.21], [3.911, 0.792, 6.879], [8.727, 9.536, 7.391], [6.533, 2.525, 9.616], [3.847, 7.892, 7.945], [10.111, 9.715, 12.406], [3.892, 2.138, 5.921], [4.679, 3.568, 7.933], [0.535, 7.675, 8.279], [0.061, 2.708, 6.47], [8.182, 2.588, 11.791], [7.195, 4.681, 5.972], [7.486, 8.92, 6.559], [1.434, 8.998, 8.523], [0.747, 5.16, 5.459], [8.803, 9.106, 13.215], [3.81, 9.864, 6.098], [10.455, 7.11, 9.691], [6.776, 10.476, 10.95], [6.22, 8.542, 12.592], [3.424, 2.102, 12.353], [7.202, 4.192, 7.51], [10.064, 4.243, 6.121], [7.968, 6.506, 12.906], [3.497, 6.17, 11.486], [5.148, 2.332, 8.862], [7.341, 6.294, 5.91], [0.371, 0.977, 8.726], [4.266, 3.534, 12.455], [2.193, 0.272, 10.458], [2.702, 7.331, 5.587], [9.688, 4.899, 7.572], [8.979, 2.593, 8.546], [5.714, 4.137, 5.494], [2.108, 6.73, 10.905], [3.318, 4.582, 11.678], [8.017, 4.534, 9.959], [9.943, 1.676, 7.594], [3.907, 6.941, 12.842], [5.21, 1.019, 7.875], [4.353, 10.333, 11.813], [10.004, 0.876, 22.699], [0.048, 10.202, 18.874], [6.438, 2.403, 18.399], [1.254, 3.269, 20.683], [3.007, 4.686, 21.164], [1.254, 2.024, 22.271], [8.26, 7.268, 22.274], [9.687, 7.049, 16.642], [6.506, 4.687, 21.163], [9.411, 0.071, 17.056], [4.229, 3.872, 14.017], [6.324, 1.803, 16.52], [3.127, 8.49, 16.607], [2.914, 3.714, 15.534], [4.916, 0.402, 16.664], [8.266, 8.518, 20.691], [10.061, 4.551, 19.093], [1.256, 5.797, 20.883], [10.007, 9.932, 21.177], [1.258, 8.518, 20.69], [1.282, 1.613, 18.646], [1.649, 0.456, 17.035], [10.01, 8.565, 22.653], [3.006, 8.567, 22.647], [8.256, 2.021, 22.269], [3.004, 3.319, 22.639], [8.218, 6.07, 17.781], [8.112, 4.009, 18.397], [10.005, 3.317, 22.644], [4.755, 0.548, 20.88], [2.526, 5.437, 16.269], [9.813, 2.053, 17.887], [3.047, 9.672, 19.016], [0.76, 7.078, 18.012], [4.765, 9.436, 17.901], [1.316, 5.11, 18.042], [4.757, 5.801, 20.876], [1.476, 3.167, 17.213], [6.503, 3.318, 22.635], [3.085, 4.753, 19.021], [3.004, 9.935, 21.173], [10.052, 3.14, 15.96], [3.01, 6.124, 22.692], [6.374, 4.782, 19.093], [8.258, 0.545, 20.884], [10.326, 5.073, 16.581], [8.568, 8.574, 17.557], [3.19, 1.969, 18.965], [3.005, 0.878, 22.695], [1.227, 2.96, 14.617], [1.253, 0.546, 20.886], [4.753, 3.274, 20.68], [6.505, 9.936, 21.172], [7.551, 0.35, 16.736], [6.507, 6.124, 22.691], [6.422, 9.605, 19.098], [8.261, 3.269, 20.682], [8.258, 5.798, 20.88], [7.248, 7.697, 18.659], [4.575, 3.337, 18.637], [4.754, 2.024, 22.265], [4.759, 7.271, 22.27], [10.006, 6.122, 22.696], [10.007, 4.684, 21.168], [7.989, 3.372, 16.492], [1.257, 7.269, 22.275], [4.526, 3.137, 16.623], [6.508, 8.566, 22.644], [0.138, 8.978, 16.308], [4.757, 8.523, 20.688], [6.503, 0.878, 22.693], [1.53, 8.948, 17.872], [1.402, 0.398, 14.971], [6.908, 1.716, 13.694], [9.337, 4.296, 14.037], [10.103, 2.499, 12.851], [9.75, 6.839, 14.679], [9.681, 1.223, 15.377], [3.464, 7.511, 14.804], [5.692, 7.716, 17.518]]}, "structure_after_r2SCAN": {"cell_angstrom": [10.5, 10.5, 28.0], "elements": "O O O Si O O Si O O Si Si Si O O Si Si O Si O Si O Si Si Si O O Si O Si O O O Si Si O O Si O O Si O O Si O O O O O O O O O O Si O Si Si O O Si O O O O O O O O Si O O O O O O O Hf Hf Hf Hf Hf Hf O Hf O Hf O O O O Hf O Hf O O O Hf O O Hf O O O O O O Hf Hf O O O O Hf Hf O O O O O O O O O O Hf O O O O O Hf Hf Hf Hf O Hf O Hf O O O O O Hf Hg Hg O Hg O O Hg O", "tags": "10010000100000111011110111110010001010000100001011110011000110000111010121122221211111121222112222112211111121212121211121222121221122221212122111111111", "positions_angstrom": [[0.706, 0.293, 12.886], [1.394, 6.51, 7.559], [8.62, 4.161, 5.301], [0.608, 6.977, 11.097], [8.257, 10.079, 8.841], [5.277, 7.773, 5.773], [3.845, 8.242, 6.341], [9.301, 0.424, 6.74], [5.144, 8.584, 10.066], [4.896, 7.31, 9.052], [1.675, 0.043, 8.927], [8.517, 4.153, 8.429], [9.757, 8.275, 7.473], [2.667, 0.768, 7.89], [8.166, 9.864, 10.392], [7.157, 3.313, 10.824], [5.819, 3.592, 11.747], [6.628, 7.547, 6.627], [4.528, 6.144, 10.073], [3.484, 0.998, 11.14], [4.082, 1.966, 9.999], [7.787, 8.048, 12.42], [4.367, 3.67, 6.344], [5.588, 9.406, 11.364], [9.505, 10.475, 11.071], [10.441, 5.821, 12.001], [9.419, 5.829, 13.288], [0.536, 8.389, 11.881], [2.022, 5.938, 6.176], [6.277, 7.185, 8.194], [8.115, 8.284, 10.827], [3.202, 4.806, 6.21], [3.911, 0.792, 6.879], [8.727, 9.536, 7.391], [6.561, 2.467, 9.583], [3.847, 7.892, 7.945], [10.188, 9.672, 12.322], [3.892, 2.138, 5.921], [4.679, 3.568, 7.933], [0.535, 7.675, 8.279], [0.061, 2.708, 6.47], [8.226, 2.512, 11.784], [7.195, 4.681, 5.972], [7.486, 8.92, 6.559], [1.434, 8.998, 8.523], [0.747, 5.16, 5.459], [8.84, 9.13, 13.15], [3.81, 9.864, 6.098], [10.413, 7.09, 9.646], [6.78, 10.478, 10.977], [6.24, 8.54, 12.597], [3.418, 2.089, 12.346], [7.202, 4.192, 7.51], [10.064, 4.243, 6.121], [7.987, 6.491, 12.77], [3.501, 6.125, 11.386], [5.148, 2.332, 8.862], [7.341, 6.294, 5.91], [0.371, 0.977, 8.726], [4.267, 3.528, 12.331], [2.202, 0.267, 10.453], [2.702, 7.331, 5.587], [9.688, 4.899, 7.572], [8.979, 2.593, 8.546], [5.714, 4.137, 5.494], [2.14, 6.706, 10.756], [3.296, 4.522, 11.517], [8.038, 4.472, 9.994], [9.943, 1.676, 7.594], [3.882, 6.88, 12.746], [5.21, 1.019, 7.875], [4.349, 10.313, 11.832], [9.993, 1.176, 22.296], [-0.067, 10.404, 18.502], [6.42, 2.524, 18.055], [1.244, 3.569, 20.28], [2.997, 4.986, 20.761], [1.244, 2.323, 21.868], [8.25, 7.568, 21.871], [9.666, 7.296, 16.289], [6.496, 4.987, 20.76], [9.443, 0.274, 16.613], [4.296, 3.984, 13.847], [6.22, 2.116, 16.224], [3.073, 8.726, 16.364], [2.886, 3.958, 15.261], [5.023, 0.512, 16.255], [8.255, 8.817, 20.288], [10.044, 4.777, 18.709], [1.246, 6.096, 20.48], [9.997, 10.232, 20.774], [1.248, 8.818, 20.288], [1.294, 1.897, 18.351], [1.554, 0.664, 16.763], [10.0, 8.864, 22.25], [2.995, 8.866, 22.244], [8.245, 2.321, 21.866], [2.994, 3.619, 22.236], [8.228, 6.377, 17.461], [8.131, 4.261, 18.022], [9.994, 3.617, 22.241], [4.745, 0.848, 20.477], [2.492, 5.688, 15.945], [9.751, 2.243, 17.483], [2.991, 10.0, 18.67], [0.687, 7.298, 17.696], [4.707, 9.643, 17.614], [1.283, 5.364, 17.723], [4.747, 6.1, 20.473], [1.455, 3.409, 16.864], [6.493, 3.617, 22.232], [3.082, 5.035, 18.622], [2.994, 10.234, 20.77], [10.07, 3.371, 15.64], [3.0, 6.423, 22.289], [6.359, 4.952, 18.667], [8.248, 0.844, 20.482], [10.266, 5.277, 16.263], [8.423, 8.915, 16.981], [3.185, 2.25, 18.569], [2.995, 1.178, 22.292], [1.283, 3.274, 14.242], [1.243, 0.846, 20.483], [4.743, 3.574, 20.277], [6.495, 10.235, 20.769], [7.592, 0.704, 15.528], [6.497, 6.424, 22.288], [6.463, 9.955, 18.644], [8.251, 3.569, 20.28], [8.248, 6.097, 20.477], [7.281, 8.043, 18.305], [4.571, 3.67, 18.292], [4.744, 2.324, 21.862], [4.748, 7.57, 21.867], [9.996, 6.422, 22.293], [9.997, 4.984, 20.765], [7.932, 3.539, 16.125], [1.247, 7.569, 21.872], [4.523, 3.3, 16.298], [6.498, 8.866, 22.241], [0.153, 9.195, 15.996], [4.746, 8.822, 20.285], [6.493, 1.177, 22.29], [1.455, 9.171, 17.691], [1.661, 0.405, 14.722], [7.717, 1.486, 13.57], [9.306, 4.301, 13.798], [10.514, 2.618, 12.573], [9.856, 6.913, 14.366], [9.926, 1.427, 14.987], [3.362, 7.626, 14.623], [5.626, 7.898, 17.336]]}, "run_times": ["melt and quench of 2 cells with the learned potential PET-MAD, 64 runs (152 atoms): 1,968 to 5,319 s each on 4 vCPUs (AMD EPYC, Intel Xeon).", "r²SCAN relaxation, 122 runs (152 atoms): 125 to 1,780 s each on 16 vCPUs (AMD EPYC, Intel Xeon).", "HSE06 single point, 4 runs (152 atoms): 335 to 426 s each on 16 vCPUs (AMD EPYC)."]}